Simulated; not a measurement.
{"formula": "Fe2CoPt", "space_group": "P4/mmm", "property": "orbital make-up of the electronic states", "method": {"name": "r²SCAN, with Löwdin's projections of the states", "program": "our DFT code", "known_error": "In our tests on 61 crystals, our DFT code and VASP agreed within 0.05 eV on a centre and 1 point on a share nine times in ten, but another choice of orbitals often changes a share by 10 to 60% of itself, and typically moves a centre by 0.1 eV, or by 0.3 for an early metal's d and 0.7 for a metal's p."}, "notes": ["Our DFT code projects the states on free atoms' orbitals, made orthogonal by Löwdin's method, and our own script averages over energy, so counts and shares are approximate.", "A shell's centre is the mean energy of the middle 80% of its filled states, over all its element's atoms, and its marks are the means around their 10% and 90% points. Its count includes its share of the bonds, so a formally empty shell has one too.", "Energies are from the Fermi level, and states are counted down to −12 eV. A shell may have gaps between its marks, so its centre is a mean and needn't be a level. Weight in a distant band can pull a mark far out, and the centre too.", "Densities of states are of both spins, and are converged to about 5%, except beside narrow peaks and in dips. Those at the Fermi level are averaged over about 0.1 eV, so beside a steep edge they take in its tail.", "The rest of the states lies in shells that aren't named, such as most elements' outer s, or in no orbital, as between the atoms. Most metals' empty p shells aren't projected on, so their neighbours' counts and shares take in part of that weight.", "These states are calculated without spin–orbit coupling, which would split Pt 5d.", "The remaining notes are on the crystal's structure and ground state.", "r²SCAN puts the magnetic metals Cr, Fe and Co too low in energy beside many of their compounds, so one that has been made can seem unstable, most of all where that element is among its competing phases.", "r²SCAN can give a metal moments that are too large, or that the real one lacks, and can choose the wrong order."], "values": {"filled_shells": {"Fe 3d": {"electrons_per_atom": 6.6, "centre_eV": -3.51, "lower_mark_eV": -5.6, "upper_mark_eV": -1.2}, "Co 3d": {"electrons_per_atom": 7.8, "centre_eV": -2.91, "lower_mark_eV": -5.0, "upper_mark_eV": -1.4}, "Pt 5d": {"electrons_per_atom": 9.1, "centre_eV": -3.95, "lower_mark_eV": -6.2, "upper_mark_eV": -1.5}}, "states_at_the_fermi_level_per_eV_per_atom": 0.46, "mean_states_per_eV_per_atom_in_ranges_from_the_fermi_level": {"−1.5 to 0 eV": 0.65, "−0.3 to 0 eV": 0.48, "0 to 0.3 eV": 0.48, "0 to 1.5 eV": 1.01}, "shares_at_the_fermi_level_percent": {"Fe 3d": 61, "Co 3d": 11, "Pt 5d": 10, "the rest": 18}, "states_at_the_fermi_level_per_eV_per_atom_of_its_element": {"Fe 3d": 0.56, "Co 3d": 0.2, "Pt 5d": 0.19}}, "structure": {"cell": {"a": 2.803, "c": 6.461}, "sites": [["Fe", "2g", 0, 0, 0.226], ["Co", "1c", 0.5, 0.5, 0], ["Pt", "1d", 0.5, 0.5, 0.5]], "relaxed_in": "r²SCAN", "starting_structure": "a calculated one from the Alexandria database"}, "ground_state": {"method": "r²SCAN", "program": "our DFT code", "energy_above_hull_meV_per_atom": 62, "magnetic_order": "antiferromagnetic"}, "notes_on_the_results": {"notes": ["Within 1.5 eV of the Fermi level the density of states, per eV and atom and averaged over about 0.1 eV, is highest (1.64) at the upper end of that range. Within 1.5 eV of the Fermi level it is lowest (0.46) at the Fermi level."]}, "run_times": {"this_property": ["Our DFT code, r²SCAN single point with density of states (8 atoms, 507 k-points, 2,645-point k-mesh for the density of states, spin-polarised): 22 s on 16 vCPUs (AMD EPYC)."]}}